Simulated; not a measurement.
{"formula": "C16H14FeN6S4", "space_group": "P-1", "property": "electric field gradients and quadrupole couplings", "method": {"name": "r²SCAN+rVV10", "program": "dft", "known_error": "In our tests on 74 crystals, none a known magnet or with a U, 83 quadrupole couplings lay typically 10% from the measured ones, but small ones can be far off, and in four salts with nearly degenerate d orbitals Fe's Mössbauer splittings were mostly 1.6 to 3 times too large."}, "notes": ["The gradients are for atoms at rest. Vzz is the tensor's principal value of largest size. A coupling is the size of eQVzz/h, for the isotope's tabulated quadrupole moment Q (Stone, IAEA, INDC(NDS)-0833, 2021). A site's number counts its element's sites in the structure's order.", "The gradients are those of the magnetic state, whose order, uneven filling of the orbitals or slight distortion can give a site a gradient or an asymmetry that the structure's symmetry forbids. Where it makes a site's atoms differ, the largest is given. An NQR line leaves out the hyperfine field of that order, which would split it.", "Our tests had no ²H, and no ¹⁴N in a molecule. Where water or a CH₃, NH₃ or NH₄ group turns, a measured coupling is an average, and can be far smaller.", "The remaining notes are on the crystal's structure and ground state.", "Without a U, the gap in r²SCAN+rVV10 of a compound with moments on an open d shell can be several times too narrow.", "r²SCAN+rVV10 can choose the wrong magnetic order, or give one to a crystal that really has none."], "caution": "Some of these results are doubtful; see the notes after them.", "values": {"sites": {"Fe": {"Vzz_1e21_V_per_m2": 13.8, "asymmetry": 0.81}, "C1": {"Vzz_1e21_V_per_m2": -3.42, "asymmetry": 0.74}, "C2": {"Vzz_1e21_V_per_m2": -3.52, "asymmetry": 0.08}, "C3": {"Vzz_1e21_V_per_m2": 3.02, "asymmetry": 0.19}, "C4": {"Vzz_1e21_V_per_m2": -3.73, "asymmetry": 0.79}, "C5": {"Vzz_1e21_V_per_m2": 4.46, "asymmetry": 0.06}, "C6": {"Vzz_1e21_V_per_m2": -3.07, "asymmetry": 0.21}, "C7": {"Vzz_1e21_V_per_m2": 3.02, "asymmetry": 0.18}, "C8": {"Vzz_1e21_V_per_m2": -1.3, "asymmetry": 0.83}, "N1": {"Vzz_1e21_V_per_m2": -2.76, "asymmetry": 0.17, "Vzz_axis": "towards a neighbouring C", "isotope": "14N", "quadrupole_coupling_size_MHz": 1.36, "highest_NQR_line_MHz": 1.08}, "N2": {"Vzz_1e21_V_per_m2": 1.78, "asymmetry": 0.53, "Vzz_axis": "at 87° to the line to its nearest atom, an H", "isotope": "14N", "quadrupole_coupling_size_MHz": 0.881, "highest_NQR_line_MHz": 0.778}, "N3": {"Vzz_1e21_V_per_m2": -3.5, "asymmetry": 0.25, "Vzz_axis": "towards a neighbouring C", "isotope": "14N", "quadrupole_coupling_size_MHz": 1.73, "highest_NQR_line_MHz": 1.4}, "H1": {"Vzz_1e21_V_per_m2": 2.98, "asymmetry": 0.12, "isotope": "2H", "quadrupole_coupling_size_MHz": 0.206, "highest_NQR_line_MHz": 0.161}, "H2": {"Vzz_1e21_V_per_m2": 2.81, "asymmetry": 0.07, "isotope": "2H", "quadrupole_coupling_size_MHz": 0.194, "highest_NQR_line_MHz": 0.149}, "H3": {"Vzz_1e21_V_per_m2": 2.7, "asymmetry": 0.07, "isotope": "2H", "quadrupole_coupling_size_MHz": 0.187, "highest_NQR_line_MHz": 0.143}, "H4": {"Vzz_1e21_V_per_m2": 2.7, "asymmetry": 0.04, "isotope": "2H", "quadrupole_coupling_size_MHz": 0.186, "highest_NQR_line_MHz": 0.142}, "H5": {"Vzz_1e21_V_per_m2": 2.71, "asymmetry": 0.06, "isotope": "2H", "quadrupole_coupling_size_MHz": 0.187, "highest_NQR_line_MHz": 0.143}, "H6": {"Vzz_1e21_V_per_m2": 2.7, "asymmetry": 0.06, "isotope": "2H", "quadrupole_coupling_size_MHz": 0.186, "highest_NQR_line_MHz": 0.143}, "H7": {"Vzz_1e21_V_per_m2": 2.68, "asymmetry": 0.04, "isotope": "2H", "quadrupole_coupling_size_MHz": 0.185, "highest_NQR_line_MHz": 0.14}, "S1": {"Vzz_1e21_V_per_m2": 19.8, "asymmetry": 0.04, "isotope": "33S", "quadrupole_coupling_size_MHz": 33.3, "highest_NQR_line_MHz": 16.6}, "S2": {"Vzz_1e21_V_per_m2": 21.3, "asymmetry": 0.13, "isotope": "33S", "quadrupole_coupling_size_MHz": 35.7, "highest_NQR_line_MHz": 17.9}}}, "structure": {"cell": {"a": 5.664, "b": 9.022, "c": 10.509, "alpha": 105.32, "beta": 102.64, "gamma": 102.81}, "sites": [["Fe", "1a", 0, 0, 0], ["C", "2i", 0.0233, 0.4214, 0.7926], ["C", "2i", 0.039, 0.9062, 0.7002], ["C", "2i", 0.1047, 0.4932, 0.2724], ["C", "2i", 0.3438, 0.801, 0.2887], ["C", "2i", 0.3608, 0.5633, 0.3479], ["C", "2i", 0.4153, 0.81, 0.9802], ["C", "2i", 0.4797, 0.7197, 0.3545], ["C", "2i", 0.498, 0.5243, 0.5761], ["N", "2i", 0.0426, 0.0403, 0.2093], ["N", "2i", 0.0988, 0.7288, 0.2178], ["N", "2i", 0.2527, 0.8648, 0.0012], ["H", "2i", 0.0036, 0.7935, 0.1709], ["H", "2i", 0.0052, 0.3722, 0.2639], ["H", "2i", 0.2211, 0.468, 0.8531], ["H", "2i", 0.3009, 0.4938, 0.5776], ["H", "2i", 0.3222, 0.2208, 0.5875], ["H", "2i", 0.4217, 0.9227, 0.2907], ["H", "2i", 0.4176, 0.3459, 0.3741], ["S", "2i", 0.1503, 0.8308, 0.5779], ["S", "2i", 0.359, 0.2668, 0.0504]], "relaxed_in": "r²SCAN+rVV10", "starting_structure": "a measured one from the Crystallography Open Database"}, "ground_state": {"method": "r²SCAN+rVV10", "program": "dft", "energy_above_hull_meV_per_atom": 221, "magnetic_order": "ferromagnetic", "kind_of_order_is_decided_in_this_method": false}, "notes_on_the_results": {"notes": ["By Löwdin's projections, N1's p orbital along the axis of Vzz holds 1.43 electrons, and the two across it 1.29 each on average; N2's p orbital along the axis of Vzz holds 1.20 electrons, and the two across it 1.36 each on average; N3's p orbital along the axis of Vzz holds 1.45 electrons, and the two across it 1.25 each on average. These counts move charge from anions to cations, so they compare only between sites with like neighbours, and to about 0.03 electron. In our tests an imbalance of under 0.2 electron followed the gradient poorly.", "Where the asymmetry is near 1, Vzz's sign and axis say little.", "The remaining notes are on the crystal's structure and ground state.", "The magnetic order is undecided, since the lowest states are too close to rank with confidence."]}, "run_times": {"this_property": ["r²SCAN+rVV10 single point with electric field gradients (41 atoms, 96 k-points, spin-polarised): 1.7 min on 16 vCPUs (AMD EPYC).", "r²SCAN+rVV10 single point (41 atoms, 96 k-points, spin-polarised): 1.8 min on 16 vCPUs (AMD EPYC).", "Together these used 56 vCPU-minutes."]}}